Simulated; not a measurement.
{"formula": "Na2CaPuBr8", "space_group": "P2/m", "property": "effective masses", "method": {"name": "r²SCAN+rVV10 without spin–orbit coupling or phonons, as the bare bands' conductivity masses, averaged over each edge's carriers at 300 K", "program": "The DFT code and BoltzTraP2 26.3.1"}, "notes": ["A carrier's mass is the harmonic mean over directions.", "The distance to the next band is the least at one k-point, among the states within 0.1 eV of the edge.", "A density-of-states mass is that of one band with both spins which would hold as many carriers.", "The moments are held in their order, which a real crystal may have lost at 300 K. Another order, even of nearly the same energy, can halve or double a heavy mass.", "Values are capped at 50 mₑ. A heavier mass is only rough, and the interpolation's noise can make it far too light.", "In reality an actinide's 5f bands are much changed by spin–orbit coupling and by correlation, which are left out, so the figures for any edge that is made of them are only a rough guide.", "Coordinates of k are in the reciprocal axes of the conventional cell.", "The remaining notes are on the crystal's structure and ground state.", "A partly filled 5f shell has several states in r²SCAN, and a calculation can end in one that is up to 0.1 eV per atom above the lowest, with another gap and another ranking of the magnetic orders.", "r²SCAN puts the filled 5f levels of plutonium too high and the empty ones too low, so the real gap may be much wider than r²SCAN's, as it was by 1.5 to 2 eV in our tests of three dioxides.", "r²SCAN+rVV10 can choose the wrong magnetic order, or give one to a crystal that really has none."], "caution": "Some of these results are doubtful; see the notes after them.", "values": {"electron_mass_mₑ": 9.7, "electron_masses_by_direction_mₑ": {"along [101]": 3.4, "along b": "over 50", "at 4° from [10−1]": "over 50"}, "electron_density_of_states_mass_mₑ": 8.8, "effective_density_of_conduction_states_at_300_K_per_cm3": 6.5e+20, "conduction_bottom_at": "near k = (0.28, 0, 0.25)", "distance_to_the_next_conduction_band_of_its_spin_eV": 0.02, "distance_to_the_conduction_bottom_of_the_other_spin_eV": 1.24, "hole_mass_mₑ": 12, "hole_masses_by_direction_mₑ": {"at 12° from [101]": 7.9, "at 8° from [10−1]": 9.5, "along b": "over 50"}, "hole_density_of_states_mass_mₑ": 6.9, "effective_density_of_valence_states_at_300_K_per_cm3": 4.5e+20, "valence_top_at": "zone-boundary point k = (0.5, 0, 0)", "distance_to_the_next_valence_band_of_its_spin_eV": 0.17, "distance_to_the_valence_top_of_the_other_spin_eV": 0.02}, "structure": {"cell": {"a": 6.463, "b": 8.614, "c": 6.908, "beta": 91.98}, "sites": [["Na", "2i", 0, 0.2382, 0], ["Ca", "1g", 0.5, 0, 0.5], ["Pu", "1h", 0.5, 0.5, 0.5], ["Br", "2m", 0.2435, 0, 0.1692], ["Br", "2n", 0.2515, 0.5, 0.1691], ["Br", "4o", 0.2621, 0.2637, 0.6503]], "relaxed_in": "r²SCAN+rVV10", "starting_structure": "a calculated one from the Alexandria database"}, "ground_state": {"method": "r²SCAN+rVV10", "program": "dft", "energy_above_hull_meV_per_atom": 37, "magnetic_order": "ferromagnetic", "kind_of_order_is_decided_in_this_method": false}, "notes_on_the_results": {"notes": ["Electrons, whose edge lies at a point near k = (0.28, 0, 0.25): 3.36 mₑ along [101], 160 along b and 200 at 4° from [10−1], with a harmonic mean of 9.72. Their density-of-states mass, that of one band with both spins which would hold as many carriers as all their valleys do, is 8.78 mₑ. At the edge's own wavevector, the next band of its spin lies 0.22 eV higher. Among the states within 0.1 eV of the edge, that vertical distance falls to about 0.02 eV. The other spin's edge lies about 1.24 eV higher.", "Holes, whose edge lies at the zone-boundary point k = (0.5, 0, 0): 7.88 mₑ at 12° from [101], 9.54 at 8° from [10−1] and 70 along b, with a harmonic mean of 12.2. Their density-of-states mass, that of one band with both spins which would hold as many carriers as all their valleys do, is 6.86 mₑ. At the edge's own wavevector, the next band of its spin lies 0.39 eV lower. Among the states within 0.1 eV of the edge, that vertical distance falls to about 0.17 eV. The other spin's edge lies about 0.02 eV lower.", "The gap of these bands, 0.55 eV, is well under HSE06's, 1.36, so their edges may be other states than the real ones, or have other shapes.", "The remaining notes are on the crystal's structure and ground state.", "The ground state's moments on plutonium are the spins alone, without the orbital moments that spin–orbit coupling brings. The real moments on plutonium, and their order, may be quite different, or they may vanish.", "The magnetic order is undecided, since the lowest states are too close to rank with confidence."], "on_the_method": {"known_error": "We have no test on magnets or on bands as narrow as its electrons' and holes', whose masses depend strongly on the functional, and whose real carriers often hop as small polarons."}}, "run_times": {"this_property": ["r²SCAN+rVV10 single point with band energies, 5 runs (12 atoms, 120 k-points, spin-polarised): from 39 s (bands at 1 k-point) to 3.0 min (bands at 320 k-points) on 16 vCPUs, summing to 8.8 min.", "BoltzTraP2, band interpolation and Boltzmann transport (12 atoms, 11 bands, 296 irreducible k-points): 6 s on 4 vCPUs (AMD EPYC).", "Together these used 2.4 vCPU-hours."]}}